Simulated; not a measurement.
{"formula": "CsRu(PO4)2", "space_group": "R-3", "property": "effective masses", "method": {"name": "r²SCAN without spin–orbit coupling or phonons, as the bare bands' conductivity masses, averaged over each edge's carriers at 300 K", "program": "The DFT code and BoltzTraP2 26.3.1", "known_error": "We have no test on magnets or on bands as narrow as its holes', whose masses depend strongly on the functional, and whose real carriers often hop as small polarons."}, "notes": ["A carrier's mass is the harmonic mean over directions.", "The distance to the next band is the least at one k-point, among the states within 0.1 eV of the edge.", "The masses are averaged over magnetic domains.", "The moments are held in their order, which a real crystal may have lost at 300 K. Another order, even of nearly the same energy, can halve or double a heavy mass.", "Values are capped at 50 mₑ. A heavier mass is only rough, and the interpolation's noise can make it far too light.", "The remaining notes are on the crystal's structure and ground state.", "r²SCAN can choose the wrong magnetic order, or give one to a crystal that really has none."], "caution": "Some of these results are doubtful; see the notes after them.", "structure": {"cell": {"a": 4.841, "c": 27.468}, "sites": [["Cs", "3a", 0, 0, 0], ["Ru", "3b", 0, 0, 0.5], ["P", "6c", 0, 0, 0.228], ["O", "6c", 0, 0, 0.282], ["O", "18f", 0.0157, 0.387, 0.8741]], "relaxed_in": "r²SCAN", "starting_structure": "a calculated one from the Alexandria database"}, "values": {"electron_mass_mₑ": 2.6, "electron_masses_by_direction_mₑ": {"in the ab plane": 1.8, "along c": "over 50"}, "electron_density_of_states_mass_mₑ": 6.2, "effective_density_of_conduction_states_at_300_K_per_cm3": 3.9e+20, "distance_to_the_next_conduction_band_of_its_spin_eV": 0.16, "hole_mass_mₑ": 4.5, "hole_masses_by_direction_mₑ": {"in the ab plane": 3.2, "along c": 31}, "hole_density_of_states_mass_mₑ": 4.1, "effective_density_of_valence_states_at_300_K_per_cm3": 2.1e+20, "distance_to_the_next_valence_band_of_its_spin_eV": 0.26}, "ground_state": {"method": "r²SCAN", "program": "dft", "energy_above_hull_meV_per_atom": 0, "magnetic_order": "antiferromagnetic"}, "notes_on_the_results": {"notes": ["Electrons: 1.76 mₑ in the ab plane and 210 along c, with a harmonic mean of 2.64. Their density-of-states mass, with all bands and valleys, is 6.19 mₑ. At the edge's own wavevector, the next band of its spin lies 0.26 eV higher. Among the states within 0.1 eV of the edge, that vertical distance falls to about 0.16 eV.", "The gap of these bands, 0.86 eV, is well under HSE06's, 2.01, so their edges may be other states than the real ones, or have other shapes.", "The magnetic cell is twice as large as the crystal's primitive cell. That folds the bands, so the next band can be the same one, brought from another wavevector.", "The remaining notes are on the crystal's structure and ground state.", "A non-collinear magnetic order, of which none was calculated, is likely to be lower.", "Without a U, the gap in r²SCAN of a compound with moments on an open d shell can be several times too narrow.", "The ground state leaves out spin–orbit coupling, which is strong on Ru, and can change or remove the moments, and with them the order and any gap."]}, "run_times": {"this_property": ["r²SCAN single point with band energies, 5 runs (24 atoms, 112 k-points, spin-polarised): from 41 s (bands at 71 k-points) to 94 s (bands at 320 k-points) on 16 vCPUs (Intel Xeon), summing to 5.6 min.", "BoltzTraP2, band interpolation and Boltzmann transport (24 atoms, 12 bands, 594 irreducible k-points): 8 s on 4 vCPUs (Intel Xeon).", "Together these used 90 vCPU-minutes."]}}